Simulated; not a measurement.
{"formula": "MnCoSi", "space_group": "P6_3/mmc", "property": "orbital make-up of the electronic states", "method": {"name": "r²SCAN, with Löwdin's projections of the states", "program": "our DFT code", "known_error": "In our tests on 61 crystals, our DFT code and VASP agreed within 0.05 eV on a centre and 1 point on a share nine times in ten, but another choice of orbitals often changes a share by 10 to 60% of itself, and typically moves a centre by 0.1 eV, or by 0.3 for an early metal's d and 0.7 for a metal's p."}, "notes": ["Our DFT code projects the states on free atoms' orbitals, made orthogonal by Löwdin's method, and our own script averages over energy, so counts and shares are approximate.", "A shell's centre is the mean energy of the middle 80% of its filled states, over all its element's atoms, and its marks are the means around their 10% and 90% points. Its count includes its share of the bonds, so a formally empty shell has one too.", "Energies are from the Fermi level, and states are counted down to −12 eV, or −17 for Si 3p. A shell may have gaps between its marks, so its centre is a mean and needn't be a level. Weight in a distant band can pull a mark far out, and the centre too.", "Densities of states are of both spins, and are converged to about 5%, except beside narrow peaks and in dips. Those at the Fermi level are averaged over about 0.1 eV, so beside a steep edge they take in its tail.", "The rest of the states lies in shells that aren't named, such as most elements' outer s, or in no orbital, as between the atoms. Most metals' empty p shells aren't projected on, so their neighbours' counts and shares take in part of that weight.", "The remaining notes are on the crystal's structure and ground state.", "r²SCAN puts the magnetic metals Cr, Fe and Co too low in energy beside many of their compounds, so one that has been made can seem unstable, most of all where that element is among its competing phases.", "r²SCAN can give a metal moments that are too large, or that the real one lacks, and can choose the wrong order.", "r²SCAN's large moments on Mn made several metals' volumes over 5% too large in our tests."], "structure": {"cell": {"a": 3.933, "c": 5.196}, "sites": [["Mn", "2a", 0, 0, 0], ["Co", "2c", "1/3", "2/3", 0.25], ["Si", "2d", "1/3", "2/3", 0.75]], "relaxed_in": "r²SCAN", "starting_structure": "a calculated one from the Open Quantum Materials Database"}, "values": {"filled_shells": {"Mn 3d": {"electrons_per_atom": 5.7, "centre_eV": -3.09, "lower_mark_eV": -5.3, "upper_mark_eV": -1.2}, "Co 3d": {"electrons_per_atom": 8.0, "centre_eV": -2.11, "lower_mark_eV": -4.4, "upper_mark_eV": -0.8}, "Si 3p": {"electrons_per_atom": 3.2, "centre_eV": -4.59, "lower_mark_eV": -7.2, "upper_mark_eV": -1.6}}, "states_at_the_fermi_level_per_eV_per_atom": 0.41, "mean_states_per_eV_per_atom_in_ranges_from_the_fermi_level": {"−1.5 to 0 eV": 0.83, "−0.3 to 0 eV": 0.43, "0 to 0.3 eV": 0.53, "0 to 1.5 eV": 0.68}, "shares_at_the_fermi_level_percent": {"Co 3d": 48, "Mn 3d": 30, "Si 3p": 12, "the rest": 9}, "states_at_the_fermi_level_per_eV_per_atom_of_its_element": {"Mn 3d": 0.37, "Co 3d": 0.59, "Si 3p": 0.15}}, "ground_state": {"method": "r²SCAN", "program": "our DFT code", "energy_above_hull_meV_per_atom": 90, "magnetic_order": "antiferromagnetic"}, "notes_on_the_results": {"notes": ["Within 1.5 eV of the Fermi level the density of states, per eV and atom and averaged over about 0.1 eV, is highest (1.36) at the lower end of that range. Within 1.5 eV of the Fermi level it is lowest (0.38) at +0.70 eV.", "The remaining notes are on the crystal's structure and ground state.", "The crystal lies 90 meV per atom above another structure of this formula, a measured one (COD 1009071) in space group Pnma."]}, "run_times": {"this_property": ["Our DFT code, r²SCAN single point with density of states (12 atoms, 400 k-points, 2,527-point k-mesh for the density of states, spin-polarised): 36 s on 16 vCPUs (AMD EPYC)."]}}